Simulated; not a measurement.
{"material": "Pm-3m Pd₃Sn(110) on R-3m Bi(0001)", "family": "joints between two conductors", "design": {"substrate": "Bi", "film": "Pd3Sn", "fit": 1}, "method": "One abrupt interface between two stoichiometric slabs in vacuum, at 0 K, with the film strained to the substrate. Indices are on the axes of each space group's standard setting. Each crystal was relaxed beforehand in r²SCAN+rVV10 in VASP. The learned potential PET-MAD ranked its faces and endings, and with D3 chose the arrangement, and but for magnetic metals and some other magnets set the film's thinning and inner displacements and each slab's far face, which DFT holds as they are. r²SCAN+rVV10 in our DFT code (PAW, 480 eV, dipole correction) relaxed up to 6 Å on each side of the interface, and the same atoms of each slab alone, for up to three pairs of endings. The values are those of the pair with the highest work of separation less the cost of its two cuts, which is the potential's less what the bare slabs gain in DFT.", "check_against_measurements": {"summary": "The works were compared with published values for 30 pairs. The 6 pairs of solid elements, whose values rest on estimated surface energies, were 0.27 J/m² off (root mean square), but the 24 of a metal on a carbide, nitride or boride, mostly measured as liquid drops and then raised by 28% (the median by which the solid metals' calculated surface energies exceed their liquids' measured surface tensions), were 1.3 J/m² too high on average, and their differences hardly beat predicting none (1.15 against 1.26 J/m²). The work functions of 41 faces, nearly all of elements, were 0.31 eV off, and 0.11 eV too low on average. Works between other compounds, and the distance, are unchecked. About a fifth of the library was added after this comparison: most of its magnets, ordered alloys and semimetals, every crystal of over 24 atoms, and those with Pr, Nd or a noble gas.", "properties": {"work of separation": {"bar": "missed, with an error in a change of 1.18 J/m², against a bar of 0.45 and 1.44 for predicting no change", "least_change_taken_as_resolved": "1.45 J/m²"}, "contact potential": {"bar": "missed, with an error in a change of 0.41 eV, against a bar of 0.30 and 0.82 for predicting no change", "least_change_taken_as_resolved": "0.45 eV"}}}, "warnings": ["Nothing tests how far the two crystals would react in time, or whether this interface could be grown. Other faces, endings or oxygen contents can give very different values."], "caution": "Some of these results are doubtful; see the notes after them.", "substrate": {"formula": "Bi", "space_group": "R-3m", "lattice_lengths_A": [4.524, 4.524, 12.052], "face": "(0001)", "cells_in_the_ending": 1, "outer_planes_before_relaxing": "Bi, Bi at 1.6 Å", "bare_work_function_eV": 4.13}, "film": {"formula": "Pd3Sn", "space_group": "Pm-3m", "lattice_lengths_A": [3.993, 3.993, 3.993], "face": "(110)", "cells_in_the_ending": 1, "outer_planes_before_relaxing": "Pd₂, PdSn at 1.4 Å, Pd₂ at 2.8 Å", "on_the_relaxed_bare_face": "each element's outermost atom lies at a depth of 0.0 Å for Pd and 1.2 Å for Sn", "note": "The lattice lengths are the unstrained crystal's, and the bare levels the strained film's.", "bare_work_function_eV": 4.33}, "fit": "4 cells of Pd₃Sn(110) on 5 of Bi(0001), with [001] along [10-10], in 88.6 Å² and 110 atoms; the film is strained by +0.1% and −1.9% in the plane and +1.2% along its normal", "values": {"work_of_separation_J_per_m2": 2.04, "shortest_distance_across_A": 2.78, "contact_potential_eV": 0.19}, "standard_errors": {}, "definitions": {"work_of_separation_J_per_m2": "The energy to part the interface into two relaxed slabs, with the film still strained.", "shortest_distance_across_A": "The shortest distance between an atom of the substrate and one of the film.", "contact_potential_eV": "The film's work function less the substrate's, on the bare faces that join."}, "search": ["the learned potential PET-MAD, with D3's dispersion, relaxed 30 placings of 3 pairs of endings, and has a work of separation of 2.12 J/m² for this one", "Bi ends, before relaxing and in one cell of its face, in Bi, Bi at 1.6 Å", "Pd₃Sn ends, before relaxing and in one cell of its face, in Pd₂, PdSn at 1.4 Å, Pd₂ at 2.8 Å"], "other_endings": ["in the same DFT with Pd₃Sn ending in Pd, PdSn at 1.4 Å, Pd₂ at 2.8 Å (the cut goes through a plane of Pd₂, and leaves it partly filled, with Pd), which ranks 0.63 J/m² behind: contact potential +0.10 eV and work of separation 1.58 J/m², with a bare work function of 4.23 eV for Pd₃Sn and Pd–Bi nearest across (its joined cell's furthest atom, of Bi, moved 2.94 Å; less sure, for a rearranged joined cell and a slab that may have changed form)", "in the same DFT with Pd₃Sn ending in PdSn, Pd₂ at 1.4 Å, PdSn at 2.8 Å, which ranks 1.06 J/m² behind: contact potential +0.38 eV and work of separation 0.98 J/m², with a bare work function of 4.52 eV for Pd₃Sn and Pd–Bi nearest across (its joined cell's furthest atom, of Bi, moved 0.30 Å)"], "bonding": "shortest distance across 2.78 Å (Pd–Bi, the film's atom first); contacts within 1.17 times their covalent radii and 0.7 Å of both atoms' shortest: Pd–Bi 31.6 per nm² at 2.78–2.96 Å", "structure": {"cell_A": [[0.0, 7.835, 0.0], [-11.309, -3.918, 0.0], [0.0, 0.0, 38.4]], "symbols": "Bi Bi Bi Bi Bi Bi Bi Bi Bi Bi Bi Bi Bi Bi Bi Bi Bi Bi Bi Bi Bi Bi Bi Bi Bi Bi Bi Bi Bi Bi Pd Sn Pd Pd Pd Sn Pd Pd Pd Sn Pd Pd Pd Sn Pd Pd Pd Sn Pd Pd Pd Sn Pd Pd Pd Sn Pd Pd Pd Sn Pd Pd Pd Sn Pd Pd Pd Sn Pd Pd Pd Sn Pd Pd Pd Sn Pd Pd Pd Sn Pd Pd Pd Sn Pd Pd Pd Sn Pd Pd Pd Sn Pd Pd Pd Sn Pd Pd Pd Sn Pd Pd Pd Sn Pd Pd Pd Sn Pd Pd", "substrate_atoms": 30, "positions_from_the_learned_potential_A": [[-9.05, 2.62, 6.92], [-6.79, 3.92, 8.52], [-6.79, 1.3, 11.06], [-9.08, 2.6, 12.66], [-4.75, 0.11, 14.74], [-5.29, 2.33, 17.25], [-4.53, 2.62, 6.92], [-2.27, 3.92, 8.52], [-2.26, 1.3, 11.06], [-4.52, 2.59, 12.67], [-11.04, -3.78, 14.76], [-2.28, 0.98, 16.42], [-6.79, -1.3, 6.92], [-4.53, 0.01, 8.52], [-4.53, 5.22, 11.06], [-6.76, -1.32, 12.65], [-2.26, 4.16, 16.38], [-4.98, -1.63, 17.35], [-0.01, 2.62, 6.92], [-9.05, 0.01, 8.52], [-9.05, -2.61, 11.06], [-0.01, 2.6, 12.67], [-7.89, 4.62, 16.36], [-10.66, -1.57, 17.31], [-2.27, 6.53, 6.92], [-0.01, 0.01, 8.52], [-0.0, 5.22, 11.06], [-2.27, 6.56, 12.76], [-7.89, 0.09, 16.37], [-10.69, 2.29, 17.32], [-10.74, -1.59, 31.47], [-7.91, -1.59, 31.48], [-6.51, 4.28, 30.17], [-9.31, 4.29, 30.17], [-7.91, -1.59, 28.71], [-10.74, -1.59, 28.71], [-9.32, 4.28, 27.31], [-6.5, 4.28, 27.31], [-10.74, -1.59, 25.89], [-7.91, -1.59, 25.89], [-6.5, 4.28, 24.46], [-9.33, 4.28, 24.46], [-7.91, -1.59, 23.06], [-10.74, -1.59, 23.05], [-9.31, 4.3, 21.63], [-6.5, 4.3, 21.65], [-10.74, -1.59, 20.22], [-7.92, -1.59, 20.19], [-6.52, 4.32, 18.82], [-9.3, 4.25, 18.76], [-5.08, -1.59, 31.47], [-2.26, 6.24, 31.48], [-0.86, 4.28, 30.17], [-3.66, 4.29, 30.17], [-2.26, 6.24, 28.71], [-5.08, -1.59, 28.71], [-3.67, 4.28, 27.31], [-0.84, 4.28, 27.31], [-5.08, -1.59, 25.89], [-2.26, 6.24, 25.89], [-0.84, 4.28, 24.46], [-3.67, 4.28, 24.46], [-2.26, 6.24, 23.04], [-5.08, -1.59, 23.06], [-3.66, 4.26, 21.63], [-0.85, 4.28, 21.63], [-5.05, -1.6, 20.26], [-2.28, 6.25, 20.16], [-0.87, 4.33, 18.79], [-3.65, 4.18, 18.78], [-10.74, 2.33, 31.47], [-7.91, 2.33, 31.48], [-6.51, 0.37, 30.17], [-9.31, 0.37, 30.17], [-7.91, 2.33, 28.71], [-10.74, 2.33, 28.71], [-9.32, 0.37, 27.31], [-6.5, 0.37, 27.31], [-10.74, 2.32, 25.89], [-7.91, 2.32, 25.89], [-6.5, 0.37, 24.46], [-9.33, 0.37, 24.46], [-7.91, 2.33, 23.04], [-10.74, 2.33, 23.06], [-9.32, 0.36, 21.65], [-6.51, 0.35, 21.63], [-10.73, 2.33, 20.28], [-7.89, 2.33, 20.19], [-6.5, 0.33, 18.78], [-9.28, 0.39, 18.82], [-5.08, 2.33, 31.47], [-2.26, 2.33, 31.48], [-0.86, 0.37, 30.17], [-3.66, 0.37, 30.17], [-2.26, 2.33, 28.71], [-5.08, 2.33, 28.71], [-3.67, 0.37, 27.31], [-0.84, 0.37, 27.31], [-5.08, 2.32, 25.89], [-2.26, 2.32, 25.89], [-0.84, 0.37, 24.46], [-3.67, 0.37, 24.46], [-2.25, 2.33, 23.05], [-5.09, 2.32, 23.05], [-3.66, 0.38, 21.64], [-0.85, 0.37, 21.64], [-5.12, 2.32, 20.25], [-2.23, 2.32, 20.19], [-0.85, 0.32, 18.78], [-3.67, 0.43, 18.79]], "relaxed_positions_A": [[-9.05, 2.62, 6.92], [-6.79, 3.92, 8.52], [-6.79, 1.3, 11.06], [-9.06, 2.57, 12.68], [-4.85, 0.17, 14.78], [-5.24, 2.33, 17.29], [-4.53, 2.62, 6.92], [-2.27, 3.92, 8.52], [-2.26, 1.3, 11.06], [-4.52, 2.62, 12.69], [-10.95, -3.75, 14.8], [-2.27, 0.86, 16.43], [-6.79, -1.3, 6.92], [-4.53, 0.01, 8.52], [-4.53, 5.22, 11.06], [-6.78, -1.34, 12.66], [-2.26, 4.03, 16.37], [-5.01, -1.6, 17.35], [-0.01, 2.62, 6.92], [-9.05, 0.01, 8.52], [-9.05, -2.61, 11.06], [-0.01, 2.61, 12.69], [-7.87, 4.63, 16.34], [-10.69, -1.57, 17.3], [-2.27, 6.53, 6.92], [-0.01, 0.01, 8.52], [-0.0, 5.22, 11.06], [-2.27, 6.53, 12.75], [-7.91, 0.04, 16.35], [-10.72, 2.31, 17.34], [-10.74, -1.6, 31.48], [-7.91, -1.59, 31.49], [-6.51, 4.28, 30.18], [-9.31, 4.28, 30.18], [-7.91, -1.6, 28.72], [-10.73, -1.6, 28.72], [-9.32, 4.28, 27.32], [-6.49, 4.28, 27.32], [-10.74, -1.6, 25.9], [-7.91, -1.6, 25.9], [-6.49, 4.28, 24.47], [-9.32, 4.28, 24.47], [-7.91, -1.6, 23.06], [-10.74, -1.59, 23.05], [-9.31, 4.29, 21.63], [-6.49, 4.3, 21.64], [-10.74, -1.59, 20.21], [-7.93, -1.58, 20.2], [-6.53, 4.31, 18.82], [-9.3, 4.25, 18.75], [-5.08, -1.6, 31.48], [-2.25, 6.24, 31.49], [-0.85, 4.28, 30.18], [-3.65, 4.28, 30.18], [-2.25, 6.24, 28.72], [-5.08, -1.6, 28.72], [-3.67, 4.28, 27.32], [-0.84, 4.28, 27.32], [-5.08, -1.6, 25.9], [-2.25, 6.24, 25.9], [-0.84, 4.28, 24.47], [-3.67, 4.28, 24.47], [-2.25, 6.24, 23.04], [-5.07, -1.59, 23.06], [-3.66, 4.26, 21.63], [-0.84, 4.28, 21.63], [-5.05, -1.61, 20.25], [-2.27, 6.24, 20.2], [-0.87, 4.34, 18.78], [-3.67, 4.21, 18.77], [-10.74, 2.32, 31.48], [-7.91, 2.32, 31.49], [-6.51, 0.36, 30.18], [-9.31, 0.36, 30.18], [-7.91, 2.32, 28.72], [-10.73, 2.32, 28.72], [-9.32, 0.36, 27.32], [-6.49, 0.36, 27.32], [-10.74, 2.32, 25.9], [-7.91, 2.32, 25.9], [-6.49, 0.36, 24.47], [-9.32, 0.36, 24.47], [-7.91, 2.32, 23.04], [-10.74, 2.33, 23.07], [-9.33, 0.36, 21.64], [-6.5, 0.34, 21.63], [-10.74, 2.32, 20.28], [-7.9, 2.34, 20.21], [-6.52, 0.32, 18.77], [-9.3, 0.42, 18.81], [-5.08, 2.32, 31.48], [-2.25, 2.32, 31.49], [-0.85, 0.36, 30.18], [-3.65, 0.36, 30.18], [-2.25, 2.32, 28.72], [-5.08, 2.32, 28.72], [-3.67, 0.36, 27.32], [-0.84, 0.36, 27.32], [-5.08, 2.32, 25.9], [-2.25, 2.32, 25.9], [-0.84, 0.36, 24.47], [-3.67, 0.36, 24.47], [-2.26, 2.32, 23.06], [-5.09, 2.32, 23.06], [-3.67, 0.38, 21.65], [-0.84, 0.38, 21.64], [-5.12, 2.32, 20.25], [-2.24, 2.34, 20.21], [-0.85, 0.32, 18.8], [-3.67, 0.42, 18.81]], "largest_force_eV_per_A": 0.014}, "notes_on_the_results": {"warnings": ["Bi has few states at its Fermi level, which its faces, strain or doping can therefore move, and it's calculated without spin–orbit coupling.", "The joined cell has rearranged, moving an atom of Bi in Bi by 2.0 Å, and another search could end elsewhere."]}, "run_times": ["structure search with the learned potential PET-MAD and D3 (110 atoms): 297 s on 16 vCPUs (AMD EPYC).", "r²SCAN+rVV10 relaxation of a slab in our DFT code, 7 runs (30 to 110 atoms): 52 to 314 s each on 16 vCPUs (AMD EPYC, Intel Xeon).", "r²SCAN+rVV10 single point of a slab in our DFT code, 6 runs (80 to 110 atoms): 236 to 749 s each on 60 vCPUs (AMD EPYC, Intel Xeon).", "r²SCAN+rVV10 single point of a slab in our DFT code (30 atoms): 130 s on 16 vCPUs (AMD EPYC)."]}